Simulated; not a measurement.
{"film": "amorphous In–Ga–Zn oxide (In:Ga:Zn = 2:1:3)", "defect": "a doubly ionised oxygen vacancy", "series": "Oxygen vacancies in whole cells of amorphous In–Ga–Zn oxides, from film to film", "method": "Plane-wave PAW DFT in our DFT code, at the one k-point (¼, ¼, ¼) and at the film's own fixed lattice. r²SCAN found the structures, with the middle of a smooth cutoff at 330 eV in the searches and then at 540 eV. HSE06, DD-PBE0 and HISS are single points at those structures, at 510 eV. DD-PBE0 has 1/ε∞ = 0.26 of exact exchange, by the film's calculated ε∞, and HISS is a double range-separated hybrid. An even number of electrons was relaxed without spin, and then tested for a lower magnetic state in r²SCAN, but not in the hybrids. \"HSE06, relaxed\" has each structure converged again in HSE06. The search alone was at the k-point (½, ½, ½). A site is named by the metals about its O in the perfect film. A vacancy's site is the O's place that is left over when all O are matched to those by the least movement. The vacancy was relaxed at every O, and again with each near O halfway into it. Further starts came from a learned potential, which relaxed nine hard shakes at every O, and annealed the 16 lowest sites for 16 ps at up to 900 K. The neutral vacancy was relaxed at every O and about the lowest ionised forms, with metals drawn together, but had no anneal of its own, which may raise the level. A neutral form counts only if it keeps its electrons, though one that gives them to the conduction band may lie lower. A minimum or a hop wasn't kept if its atoms that move over 0.5 Å (16 or more, for a neutral form) form a chain across the cell, and so join their own images. A glass can relax for good when it's disturbed. So at low or limiting minima the defect was undone and the film relaxed, and any gain of over 0.05 eV was added back there, and at each minimum that is nearer to that film than to the first. That test can miss a gain, so a low site may still owe some of its depth to one. It can also find a gain that a form hadn't taken, which puts that form too high. A vacancy's O was put back in its own place and in other holes, 24 of them for the lowest sites. A minimum's chain across the cell was counted from the first film. But once the search had ended, up to two refused minima of charge +2 were tested further, if they lay over 0.05 eV under the lowest and had no chain as counted from a film that had relaxed for good. Each was kept if it stayed that low after more tests for a gain, and also after allowing for its change against plain vacancies in a cell four times as large. A gain that those tests found was also added back at any kept minimum that is nearer to its film than to every earlier one. The table's energies are r²SCAN single points at 540 eV on the search's structures. An O's lowest minimum may also be one that the search for hops came upon, and the low sites were searched hardest. The cell's lowest were relaxed again at 540 eV. A linear fit of ours, of the hybrids' energies to interatomic distances, then picked any further minima of charge +2 that a hybrid might put under the lowest, and up to three of those were converged too. One was passed over if it lay in another relaxed film, or if its own or a neighbour's undoing showed a gain in r²SCAN, or by that fit one of over half its depth in a hybrid. No value is the fit's. A formation energy has the Fermi level at the same method's conduction edge, with the atoms at rest, counts O from ½O₂ and H from ½H₂, and has Kumagai and Oba's correction for a charge's images, as the mean over the cell's converged structures at that charge. The level is the Fermi level at which the lowest forms that were found at the two charges tie, wherever they lie in the cell. It's counted from that edge, so one in the gap is negative. Lengths, charges and harmonic wavenumbers are r²SCAN's. In, Ga and Zn count as bonded to O within 2.65, 2.35 and 2.5 Å, and to H within 2.45, 2.2 and 2.25. A bond to O is broken or made if it passes that by 0.15 Å on both sides.", "film's_making": "The film is modelled by 7 cubic, periodic and stoichiometric cells of 162 atoms, with no surface and no hydrogen of their own. A learned potential cooled each from a melt, at 10 K/ps from 1,900 to 700 K, at no pressure. 3 more of this film's cells were dropped for beginning to crystallise. r²SCAN relaxed the cells to zero pressure, though a cube keeps a shear stress of about 1 GPa, and aged them: it put a vacancy (neutral, and +2) or a proton at each O, or a hydride beside each metal atom, relaxed, undid that and relaxed again, and kept any form that was over 0.04 eV lower with no O–O or metal–metal bond. A wider search can still find lower ones. A sputtered or ALD film isn't made so, and its structure may differ.", "known_errors": "In six cells of different compositions, r²SCAN's search for the ionised vacancy went on with more starts at every O, about 65% more hops and a longer anneal at 1,000 K, which lowered the lowest site in two, by 0.05 and 0.15 eV (2 and 10% of the long-range barrier). None of those cells was of lowered density. A minimum that is nearer to several relaxed films than to the first takes the greatest of their gains, which may be too much. At the search's own sites every method takes r²SCAN's gain, which the lowest has in about a third of the cells. Some of a site's depth in a hybrid may be a gain of the film's that r²SCAN lacks. The remaining tests were of defects at single sites in such films. Forms in five compositions were relaxed again in cells eight times as large, in r²SCAN at the lower cutoff and with no new search. Some bare vacancies then gave their electrons to the band, and fell by 0.4 to 1.5 eV (30% of r²SCAN's gap or more), so the small cell can hold forms that a film wouldn't. They were all three neutral ones whose filled level lay within 0.3 eV of the conduction edge, three of 13 from there to 0.7, and seven of nine at +1 within 0.6, but none of 13 deeper forms. With electrons kept at the defect, 39 levels moved by 0.05 eV (root mean square; 4% of that gap), and 81 formation energies by 0.06, but 20 others, in which more than five atoms move over 0.5 Å, by 0.18 (15%). At the same structures, 16 r²SCAN levels differed in VASP by 0.04 eV, and 40 formation energies by 0.07 (root mean squares; 3 and 5% of the gap). From each method's conduction edge, 29 levels lay on average 0.57 eV higher in r²SCAN than in the RPA with G₀W₀'s edge, and 0.40 higher in HSE06 (19 and 14% of G₀W₀'s gap). DD-PBE0's and HISS's differed from the RPA's by 2 and 5% of it (root mean squares), though their gaps are 17% wider.", "lab_check": "We found no measured thermodynamic level or formation energy of this defect in an amorphous film, so those and their trends with composition are unchecked. In crystalline ZnO, each method makes the vacancy deep, with no stable +1 charge, as is observed. Its filled level's depth there was 32% (1.0 eV) less than its absorption peak's energy in HSE06, which misses our bar of 0.8 eV, and 9 to 11% less in DD-PBE0 and HISS. With no bar set, 53 neutral vacancies' filled levels in amorphous InGaZnO₄ were compared with the mean optical depths of states in two sorts of transistor, which were put down to vacancies only by comparison with DFT. On average HSE06's were 17 and 31% too shallow, DD-PBE0's 36 and 13% too deep, and HISS's within 15%. HSE06's gap of amorphous InGaZnO₄ is 21% under measured ones, and DD-PBE0's and HISS's are 8 to 9% over.", "cell": {"name": "cell 6", "atoms": "In24 Ga12 Zn36 O90", "side_Å": 12.56, "film's_density_g/cm³": 6.06, "defects_per_cm³": "5e+20"}, "table_in_r²SCAN": {"columns": "the O that was taken out and its metals; after a plain relaxation, the O whose place is vacant, the furthest move of an atom in Å and the energy; and the energy of the lowest minimum that was found with the first O's place vacant. Energies are in eV, over the table's lowest.", "rows": ["72 InGaZn2 79 3.1 0.73 none", "73 In2GaZn 73 0.9 2.71 2.71", "74 In3Zn 74 0.4 1.22 1.22", "75 In3 75 0.4 2.33 2.33", "76 In4 93 2.5 1.69 none", "77 InGa2 77 1.3 2.16 2.16", "78 GaZn3 78 0.7 2.07 2.07", "79 In2Zn2 79 1.3 0.71 0.64", "80 In2Ga 119 1.9 1.03 none", "81 In2Zn2 116 1.7 1.53 none", "82 In2Zn2 82 0.5 1.68 1.51", "83 InGaZn2 83 1.1 2.61 2.60", "84 In3Zn 84 0.8 2.32 2.17", "85 InGaZn2 145 2.3 0.22 0.40", "86 In2GaZn 86 1.0 0.39 0.39", "87 InZn4 87 1.5 1.33 1.33", "88 InGa2Zn 132 3.4 0.15 none", "89 InGaZn2 89 0.9 1.08 1.02", "90 In2Zn2 90 0.9 1.25 0.67", "91 In2Ga 91 1.0 0.97 0.94", "92 InZn3 92 0.4 0.58 0.35", "93 In2Zn2 93 1.4 1.49 1.45", "94 Zn4 94 0.8 1.98 1.23", "95 In2Ga 125 2.0 0.06 1.13", "96 InGaZn2 96 1.1 0.95 0.95", "97 InGa2Zn 97 0.9 2.23 1.88", "98 In2GaZn2 98 0.7 1.69 1.32", "99 Ga2Zn 99 0.7 2.84 2.09", "100 In2Zn2 132 2.6 0.15 1.73", "101 InGaZn 101 0.7 2.96 2.94", "102 InGaZn 102 1.4 2.60 1.90", "103 In2GaZn 103 0.6 3.02 3.00", "104 InGaZn2 104 0.5 0.67 0.40", "105 In2Zn2 105 1.4 1.19 0.90", "106 InZn3 106 0.4 1.46 0.99", "107 InZn2 107 0.4 2.62 2.62", "108 Ga2Zn 104 2.7 0.67 1.59", "109 InZn3 109 0.5 0.93 0.93", "110 In2Zn2 110 0.5 1.57 0.98", "111 InZn3 111 0.4 1.32 1.19", "112 In2Zn2 112 0.5 2.45 1.95", "113 InGaZn 113 1.1 2.81 2.81", "114 InGaZn2 114 0.9 0.71 0.37", "115 InGa2 115 1.0 1.23 1.23", "116 InZn2 116 0.6 1.78 1.53", "117 InZn2 117 1.3 0.71 0.41", "118 InGaZn 118 0.9 1.79 1.79", "119 In3Zn 119 0.6 0.92 0.21", "120 InZn3 120 1.1 0.99 0.40", "121 In2Ga 121 0.7 1.47 1.47", "122 InZn3 122 0.6 1.38 1.18", "123 InGaZn2 119 2.7 0.92 1.99", "124 Ga2Zn 124 1.2 1.31 1.26", "125 In3Ga 125 0.7 0.03 0.00", "126 In3Zn 126 1.2 0.85 0.58", "127 In2Zn2 127 0.5 2.94 2.72", "128 Zn4 128 0.8 1.03 0.49", "129 GaZn3 129 0.8 2.80 1.24", "130 In2Zn 130 0.8 1.62 1.63", "131 InGaZn2 104 2.8 0.67 none", "132 In3Zn2 132 1.4 0.15 0.10", "133 In2Zn 133 0.6 2.57 2.16", "134 InGa2Zn 134 1.0 3.02 3.02", "135 In2Zn2 135 1.1 1.45 1.45", "136 InZn3 136 0.5 2.28 2.28", "137 In3Zn 137 0.5 2.23 2.23", "138 In2Ga 138 0.8 1.59 1.59", "139 In2Zn2 139 0.5 1.64 1.55", "140 InZn3 140 0.6 0.95 0.31", "141 InGaZn2 141 0.7 1.18 1.03", "142 InGaZn2 142 1.3 2.69 2.69", "143 In3Zn 143 0.5 0.71 0.34", "144 In2Ga2 144 1.2 3.51 3.51", "145 InGaZn2 145 0.7 0.22 0.12", "146 InGaZn2 146 1.4 1.39 1.39", "147 In2Zn2 147 0.9 2.01 2.01", "148 In3Zn 148 0.8 2.07 2.07", "149 InZn3 149 0.5 0.69 0.16", "150 InZn3 150 1.1 1.96 1.92", "151 InZn3 151 0.7 0.62 0.56", "152 InGaZn2 152 1.4 1.61 1.61", "153 In4 153 0.3 2.60 2.60", "154 In3Zn 154 0.9 2.16 2.11", "155 InGa2 155 0.8 2.05 2.04", "156 Zn4 156 1.0 1.50 1.50", "157 GaZn3 89 2.0 1.25 2.13", "158 In2Zn2 158 0.5 2.12 1.78", "159 InZn2 159 1.2 1.65 1.65", "160 InGaZn2 160 0.6 3.05 2.20", "161 InZn3 161 1.3 1.96 1.74"], "after_a_plain_relaxation": {"mean_eV": 1.56, "standard_deviation_eV": 0.83, "mean_by_metals_eV": {"In2Ga": "1.03 at 5 sites", "InGaZn2": "1.25 at 15 sites", "InZn3": "1.26 at 12 sites", "Zn4": "1.50 at 3 sites", "In3Zn": "1.56 at 8 sites", "In2Zn2": "1.58 at 14 sites", "Ga2Zn": "1.61 at 3 sites", "InZn2": "1.69 at 4 sites", "InGa2Zn": "1.80 at 3 sites", "InGa2": "1.81 at 3 sites", "In2GaZn": "2.04 at 3 sites", "GaZn3": "2.04 at 3 sites", "InGaZn": "2.54 at 4 sites"}}}, "cell's_gap_eV": {"r²SCAN": 1.0, "HSE06": 2.11, "DD-PBE0": 2.89, "HISS": 3.0, "HSE06, relaxed": 2.18}, "lowest_at_charge_+2": [{"site": "O 125 (In3Ga)", "its_metals_in_the_perfect_film_(and_how_many_O_each_has)": "Ga at 1.91 Å (4 O), In at 2.16 Å (6 O), In at 2.19 Å (6 O), In at 2.30 Å (6 O)", "film's_change": {"furthest_move": "Zn by 1.09 Å", "move_over_0.5_Å": "1 Zn, 1 Ga and 2 O", "bonds_broken": "1 Ga–O and 5 Zn–O", "bonds_made": "2 Ga–O and 3 Zn–O"}, "atoms_within_3.5_Å_xyz": "O -0.54 -1.73 -1.23; In -0.50 -0.57 2.07; O 1.52 0.18 1.76; O 1.27 0.66 -1.85; In -2.18 -0.35 -0.83; In 0.89 2.10 0.99; Ga 0.95 -1.11 -2.11; O -0.91 1.45 1.95; O -0.15 2.67 -0.70; O -2.31 -1.28 1.20; O 0.49 -2.41 1.66; O -1.43 0.49 -2.64; Ga -0.18 1.87 -2.40; O -2.90 1.45 0.00; In 2.47 -1.70 1.41", "formation_energy_eV": {"r²SCAN": 1.6, "HSE06": 1.65, "DD-PBE0": 2.35, "HISS": 2.55, "HSE06, relaxed": 1.7}}, {"site": "O 125 (In3Ga)", "its_metals_in_the_perfect_film_(and_how_many_O_each_has)": "Ga at 1.91 Å (4 O), In at 2.16 Å (6 O), In at 2.19 Å (6 O), In at 2.30 Å (6 O)", "film's_change": {"furthest_move": "Ga by 0.74 Å", "move_over_0.5_Å": "1 Ga and 1 O", "bonds_broken": "1 Ga–O and 2 Zn–O", "bonds_made": "1 Ga–O and 2 Zn–O"}, "atoms_within_3.5_Å_xyz": "O -0.53 -1.74 -1.25; In -0.44 -0.58 2.09; In -2.15 -0.35 -0.81; O 1.57 0.15 1.71; O 1.29 0.66 -1.95; In 0.91 2.07 0.98; O -0.88 1.43 1.98; Ga 0.97 -1.12 -2.15; O -0.14 2.63 -0.71; O -2.26 -1.27 1.22; O 0.51 -2.43 1.62; O -1.44 0.49 -2.64; Ga -0.18 1.87 -2.43; O -2.89 1.44 0.02; In 2.50 -1.75 1.35; O 2.39 -2.12 -1.39", "formation_energy_eV": {"r²SCAN": 1.63, "HSE06": 1.66, "DD-PBE0": 2.36, "HISS": 2.52, "HSE06, relaxed": 1.71}}, {"site": "O 125 (In3Ga)", "its_metals_in_the_perfect_film_(and_how_many_O_each_has)": "Ga at 1.91 Å (4 O), In at 2.16 Å (6 O), In at 2.19 Å (6 O), In at 2.30 Å (6 O)", "film's_change": {"furthest_move": "O by 0.88 Å", "move_over_0.5_Å": "3 O and 1 Ga", "bonds_broken": "1 In–O, 1 Ga–O and 1 Zn–O", "bonds_made": "1 In–O and 1 Ga–O"}, "atoms_within_3.5_Å_xyz": "O -0.42 -1.61 -1.02; In -0.44 -0.55 2.10; In -2.13 -0.33 -0.78; O 1.59 0.20 1.75; O 1.30 0.73 -1.93; In 0.90 2.11 0.98; Ga 0.98 -1.06 -2.09; O -0.85 1.46 2.05; O -0.17 2.65 -0.70; O -2.29 -1.22 1.27; O 0.55 -2.38 1.74; O -1.44 0.49 -2.65; Ga -0.19 1.89 -2.42; O -2.86 1.47 0.02; In 2.51 -1.71 1.35; O 2.42 -2.08 -1.39", "formation_energy_eV": {"r²SCAN": 1.67, "HSE06": 1.73, "DD-PBE0": 2.43, "HISS": 2.62, "HSE06, relaxed": 1.78}}], "lowest_at_charge_0,_from_210_starts": [{"site": "O 161 (InZn3)", "trapped_electrons": {"of_the_highest_filled_level": "In with 3 O has 18% (and gains 0.71 e), Zn with 3 O has 16% (and gains 0.37 e)", "closest_of_those_metals": "In–Zn at 2.48 Å, against 2.90 in the perfect film"}, "film's_change": {"furthest_move": "Zn by 0.62 Å", "move_over_0.5_Å": "1 Zn", "bonds_broken": "1 Zn–O", "bonds_made": "1 Zn–O"}, "atoms_within_3.5_Å_xyz": "Zn 1.52 0.66 -0.52; In -0.44 1.62 0.67; Zn -1.42 -0.90 -1.52; Zn 0.40 -1.55 2.04; O 0.06 -2.18 -1.60; O -2.69 -0.53 -0.14; O 0.70 0.29 2.95; O 2.83 -0.53 -1.22; O 2.10 -2.07 1.17; O -1.47 0.78 -2.75; O 1.49 1.74 -2.28; O -2.13 1.73 1.85; Zn -2.80 -0.13 1.77; O -1.50 -1.15 2.75; O 2.75 2.07 0.25; In 2.20 -2.53 -0.92; O -1.53 3.10 -0.49", "formation_energy_eV": {"r²SCAN": 2.77, "HSE06": 2.52, "DD-PBE0": 2.55, "HISS": 2.82, "HSE06, relaxed": 2.53}}, {"site": "O 95 (In2Ga)", "trapped_electrons": {"of_the_highest_filled_level": "In with 3 O has 32% (and gains 0.92 e), Ga with 4 O has 4% (and gains 0.10 e)", "closest_of_those_metals": "In–Ga at 2.96 Å, against 3.46 in the perfect film"}, "film's_change": {"furthest_move": "In by 0.90 Å", "move_over_0.5_Å": "1 In, 1 O and 1 Zn", "bonds_broken": "1 In–O, 1 Ga–O and 2 Zn–O", "bonds_made": "1 In–O, 1 Ga–O and 2 Zn–O"}, "atoms_within_3.5_Å_xyz": "In 0.22 -1.24 0.98; Ga 1.52 1.12 -0.26; O 0.64 1.65 1.37; In -1.43 1.73 0.94; O 1.20 0.63 -2.15; Zn -2.30 -0.80 -1.02; O -0.68 2.42 -0.97; O -0.97 -1.02 -2.47; O -2.89 0.48 0.24; O 3.02 -0.01 0.36; In -0.77 1.24 -2.80; O 1.23 -0.52 3.13; O -1.64 0.66 2.95; Ga 0.52 -2.06 -2.74; O -2.31 -2.60 -0.06", "formation_energy_eV": {"r²SCAN": 2.83, "HSE06": 2.53, "DD-PBE0": 2.56, "HISS": 2.93, "HSE06, relaxed": 2.52}}], "level_(+2/0)_from_the_conduction_edge_eV": {"r²SCAN": 0.58, "HSE06": 0.44, "DD-PBE0": 0.1, "HISS": 0.15, "HSE06, relaxed": 0.41}, "methods_agree_on_its_sign": true, "notes": ["The defect was undone at 37 minima of charge +2, and gains of up to 0.33 eV were added back at 63 of all 477."], "run_times": ["rough r²SCAN relaxations of a search, in our DFT code, 114 runs (161 atoms): 214 to 1,473 s each on 4 vCPUs (AMD EPYC, Intel Xeon).", "relaxations with a learned potential, and not DFT, 2 runs (161 atoms): 66 to 75 s each on one shared H100.", "anneals by molecular dynamics, and relaxations with a learned potential, and not DFT, 2 runs (161 atoms): 236 to 291 s each on one shared H100.", "r²SCAN single points at the search's sites, with the search for lower states, in our DFT code, 6 runs (161 atoms): 73 to 98 s each on one H100.", "r²SCAN relaxation and single point, in our DFT code, 12 runs (161 to 162 atoms): 134 to 600 s each on 8 vCPUs (AMD EPYC, Intel Xeon).", "single points in HSE06, DD-PBE0, HISS, with the search for lower states, in our DFT code, 22 runs (161 atoms): 37 to 63 s each on one H100.", "HSE06 relaxation and single point, in our DFT code, 11 runs (161 atoms): 21 to 38 s each on one H100.", "single points in HSE06, DD-PBE0, HISS, with the search for lower states, in our DFT code (162 atoms): 43 s on one H200.", "HSE06 relaxation and single point, in our DFT code (162 atoms): 19 s on one H200.", "rough r²SCAN relaxations of a search, in our DFT code (162 atoms): 36 s on 8 vCPUs (AMD EPYC).", "single points in r²SCAN, HSE06, DD-PBE0, HISS, with the search for lower states, in our DFT code (162 atoms): 98 s on one H200.", "single points in HSE06, with the search for lower states, in our DFT code (162 atoms): 36 s on one H200.", "the whole cell's rough r²SCAN force constants, by finite differences, in our DFT code, 18 runs (161 atoms): 121 to 156 s each on one H100.", "r²SCAN saddle search and single point, in our DFT code, 11 runs (161 atoms): 145 to 832 s each on 8 vCPUs (AMD EPYC, Intel Xeon).", "HSE06 saddle search and single point, in our DFT code, 11 runs (161 atoms): 25 to 67 s each on one H100.", "the molecule O₂ in each method, in our DFT code (2 atoms): 46 s on one H200."]}